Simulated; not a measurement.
{"formula": "CaSbF5", "space_group": "Cc", "property": "refractive index and optical absorption", "method": {"name": "r²SCAN by independent particles, moved to HSE06's gap, without excitons, local fields, phonons or spin–orbit coupling", "program": "dft", "known_error": "In our tests on 54 crystals with direct gaps over 1.2 eV, it missed the refractive index measured below the gap by 3% on average, while Abbe numbers were about a quarter too high, and absorption near the edge was often only half the measured."}, "notes": ["If p, d or f levels of Sb form a band edge, spin–orbit coupling mixes them, which can brighten a weak or forbidden transition, though not one that parity forbids, and can shrink the spread between polarisations.", "The onsets rest on HSE06's gap, which is too narrow in such halides, and leave out excitons, which lower a real edge and so take back part of that error. In our tests on five, that gap lay from 1.5 eV under the measured edge of absorption to 0.3 above it.", "Coordinates of k are in the reciprocal axes of the conventional cell.", "The remaining notes are on the crystal's structure and ground state.", "The gap of a halide in r²SCAN is typically 25 to 35% too narrow, by our tests."], "caution": "Some of these results are doubtful; see the notes after them.", "values": {"refractive_index_at_long_wavelengths": 1.56, "electronic_permittivity": 2.42, "refractive_index_at_589_nm": 1.57, "refractive_index_at_589_nm_by_polarisation": {"at 29° from c": 1.53, "at 47° from a": 1.59, "along b": 1.6}, "birefringence_at_long_wavelengths": 0.058, "birefringence_at_589_nm": 0.064, "abbe_number": 43, "onset_of_direct_absorption_at_1_per_μm_eV": 6.34, "onset_above_band_gap_eV": 0.29, "onset_of_direct_absorption_at_10_per_μm_eV": 6.51, "direct_absorption_at_589_nm_per_μm": 0, "efficiency_of_an_ideal_solar_cell_0.5_μm_thick_by_direct_absorption_percent": 0.0}, "structure": {"cell": {"a": 8.474, "b": 6.853, "c": 8.443, "beta": 108.54}, "sites": [["Ca", "4a", 0, 0.004, 0], ["Sb", "4a", 0.013, 0.4553, 0.7748], ["F", "4a", 0.0238, 0.1218, 0.7555], ["F", "4a", 0.2315, 0.4982, 0.9798], ["F", "4a", 0.2614, 0.0775, 0.1513], ["F", "4a", 0.4438, 0.1604, 0.4586], ["F", "4a", 0.4496, 0.2149, 0.8578]], "relaxed_in": "r²SCAN", "starting_structure": "a calculated one from the Materials Project"}, "ground_state": {"method": "r²SCAN", "program": "dft", "energy_above_hull_meV_per_atom": 61, "magnetic_order": "none"}, "notes_on_the_results": {"notes": ["Every transition is moved up by 0.87 eV, which makes the least direct gap 6.07 eV, as in HSE06. That is also its band gap, to within 0.02 eV.", "The transition across r²SCAN's least direct gap, at the zone-boundary point k = (0.5, 0.5, 0), is weak: its Kane energy 2|p|²/m is 0.05 eV, as a mean over polarisations. The first transition at that point whose mean Kane energy is 1 eV or more lies 0.40 eV higher.", "Some polarisation reaches 1 per μm at 6.18 eV, and at 6.45 eV all of them do, a spread of 0.26 eV.", "Up to 13 eV, the mean ε₂, smoothed, has 5 peaks, of which the lowest in energy and the most prominent are 3.3 at 7.0 eV, 3.3 at 7.8 eV, 2.2 at 11.4 eV and 1.9 at 12.6 eV.", "Spin–orbit coupling, which is left out, narrows the least direct gap by 0.05 eV, and may move the onsets by as much.", "The remaining notes are on the crystal's structure and ground state.", "The crystal's relaxation began in space group P1 with 14 atoms in the primitive cell, and ended within 0.03 Å of the higher symmetry of space group Cc.", "Another structure of this formula, one from the Materials Project in space group Cmcm, lies 51 meV per atom below the crystal."]}, "run_times": {"this_property": ["HSE06 single point with band energies (14 atoms, 32 k-points, bands at 4 k-points): 1.9 min on 16 vCPUs (AMD EPYC).", "r²SCAN single point with independent-particle optics, 2 runs (14 atoms, 75 k-points): 51 s (1 k-point for the optics, 40 empty bands) and 11 min (58 empty bands) on 4 vCPUs (Intel Xeon).", "Together these used 77 vCPU-minutes."]}}